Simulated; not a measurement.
{"material": "amorphous SiO₂/largely crystalline HfO₂ with an oxide layer of 75% Be and 25% Ca", "family": "dipole layers between amorphous silica and largely crystalline hafnia", "design": {"dopant": "Be", "codopant": "Ca", "share": 25}, "added_cations_1e14_per_cm2": {"Be": 5.44, "Ca": 1.81}, "method": "Learned potentials made this structure. NEP89 quenched the two films, and PET-MAD relaxed them, and then, with every mass set to 25 u, melted the middle of the stack at 5000 K, held it at 3200 K for 4.5 ps, cooled it to 1400 K in 9 ps and then to 100 K, and relaxed it. r²SCAN at 500 eV (PAW, Γ point, dipole correction) then relaxed it for up to 12 steps, towards 0.12 eV/Å. Atoms tagged 0 stayed where the potentials put them, and those tagged 2 moved as one body. The undoped stacks' and crystalline oxides' values were calculated beforehand in the DFT code, with the same PAW files. A threshold shift is the vacuum step of a blank, which is the same stack with a layer of HfO₂, less this stack's.", "check_against_measurements": "This method missed its check: for six elements, differences between mean shifts were 0.32 V off, where 0.25 was allowed and predicting no change gives 0.44. That supports a large change's direction, and not its size. The other quantities are unchecked. No measured shift was compared for Be. No measured shift was compared for Ca.", "limits": "There is no silicon channel, gate metal or fixed charge, and the layer was put at the interface by hand. The potentials have no explicit long-range electrostatics. PET-MAD's energies favour large dipoles more than r²SCAN's do, so it probably exaggerates differences between layers. The slab's free faces can set its gap. The melt's height is fixed by an assumed volume for each oxide, which the added thickness mostly repeats.", "note": "This is one small glass. Its step scatters from glass to glass by 0.6 to 1.2 V, depending on the layer, so only the mean of many is a prediction. A state's shares are as the DFT code divides it among the atoms, and another division would give other shares.", "zero_of_the_shifts": "The blank only adds HfO₂ to HfO₂, which should shift nothing, yet its vacuum step lies 0.26 ± 0.05 V from that of the stack with no layer, for an unknown cause. So the zero of these shifts is unsure by about that much, and those from the blank were mostly more negative than the measured ones. This layer's mean shift is negative from the blank and positive from the stack with no layer, so the calculation doesn't show which way it moves a threshold.", "threshold_shift_of_all_cells_V": {"mean": -0.222, "standard_error": 0.069, "cells": 128, "mean_from_the_stack_with_no_layer": 0.042}, "r2SCAN": {"vacuum_step_hafnia_less_silica_eV": -1.119, "slab_gap_eV": 4.303, "highest_filled_state_shares": {"O": 0.96, "Si": 0.0, "Hf": 0.04, "Be": 0.0, "Ca": 0.0}, "lowest_empty_state_shares": {"O": 0.41, "Si": 0.0, "Hf": 0.59, "Be": 0.0, "Ca": 0.0}, "threshold_shift_V": -0.507, "largest_force_left_eV_per_angstrom": 0.512, "dopants": {"Be": {"effective_coordination_number": 3.4, "oxygen_bond_angstrom": 1.592, "share_of_its_oxygens_on_Si": 0.47, "share_of_its_oxygens_on_Hf": 0.6}, "Ca": {"effective_coordination_number": 5.05, "oxygen_bond_angstrom": 2.419, "share_of_its_oxygens_on_Si": 0.58, "share_of_its_oxygens_on_Hf": 0.5}}, "Si_O_Si_bridges": 42, "oxygens_on_one_Si": 12, "O_O_bonds": 0}, "structure_from_the_learned_potentials": {"cell_angstrom": [10.5, 10.5, 28.0], "elements": "O Si O O O O O O O O O O O Si Si Si O O Si Si O O O O Si Si O Si Si O Si O Si O O O O Si O Si Si O O O Si O O O O O Si O O O O O O O Si O Si O Si O O Si Si Si Si O O O O Hf O O O Hf O O O Hf O O Hf O O Hf Hf O O Hf O O O O Hf O O O O Hf Hf O Hf O Hf Hf O Hf O O O Hf O O Hf O O Hf O O O Hf Hf O Hf O O O O Hf Hf O O Hf O O O O O Hf O O Be O Be Be O Ca O O Be O Ca O Be Be O O", "tags": "1001100011101111001100100000111001101100011111010110100111100001110011001211212221112211222111111221212222212112122211212211211122122112211122211111111111111111", "positions_angstrom": [[5.893, 1.819, 17.047], [8.002, 7.991, 6.124], [7.133, 3.147, 7.495], [7.924, 6.595, 9.597], [1.1, 6.441, 10.748], [8.863, 3.274, 5.587], [6.727, 7.056, 5.737], [1.797, 2.548, 8.574], [10.28, 6.986, 13.054], [4.953, 6.186, 12.948], [2.911, 8.035, 9.798], [3.029, 1.208, 6.66], [8.653, 0.589, 11.377], [4.222, 10.214, 12.489], [10.264, 3.324, 11.794], [3.709, 6.562, 13.996], [7.755, 9.486, 5.462], [6.931, 1.698, 5.238], [4.767, 5.12, 11.665], [2.253, 9.642, 14.7], [6.109, 5.636, 7.87], [7.339, 0.576, 7.598], [0.151, 9.857, 12.131], [2.779, 5.827, 8.476], [5.842, 5.8, 6.283], [6.678, 1.872, 8.365], [9.803, 2.257, 8.043], [6.895, 0.259, 6.04], [4.3, 8.84, 9.581], [2.316, 6.507, 13.164], [0.958, 6.138, 12.337], [10.271, 7.116, 8.255], [10.006, 3.238, 6.724], [1.334, 0.446, 14.494], [4.597, 3.713, 12.349], [5.298, 10.439, 6.042], [5.964, 5.346, 10.59], [7.7, 1.915, 11.344], [10.113, 4.796, 7.17], [2.876, 5.554, 6.876], [8.895, 7.682, 8.913], [7.175, 2.145, 9.848], [0.078, 3.379, 10.223], [4.516, 9.669, 10.968], [10.265, 7.815, 14.432], [0.489, 2.007, 12.35], [8.03, 8.326, 7.709], [3.437, 5.573, 10.892], [1.516, 6.285, 6.291], [3.816, 1.263, 12.473], [9.901, 10.154, 10.763], [4.183, 9.732, 8.208], [6.446, 1.657, 12.274], [0.881, 2.665, 6.075], [4.234, 6.1, 6.152], [9.326, 8.866, 9.958], [4.448, 7.801, 14.798], [3.05, 9.394, 13.293], [2.522, 6.476, 9.928], [3.01, 3.944, 6.682], [10.464, 6.344, 6.831], [6.355, 4.455, 5.468], [4.367, 0.51, 7.245], [0.514, 4.574, 12.534], [0.266, 0.636, 9.781], [6.334, 6.325, 9.34], [2.219, 2.569, 6.994], [7.271, 3.165, 5.882], [0.381, 2.145, 9.223], [5.487, 7.723, 9.416], [9.401, 7.14, 5.825], [5.075, 1.674, 8.148], [7.425, 9.91, 18.826], [9.174, 9.946, 22.334], [3.866, 9.95, 18.661], [9.196, 9.193, 17.177], [5.673, 8.482, 20.941], [9.401, 5.322, 18.793], [2.173, 0.705, 20.754], [2.174, 3.23, 20.942], [7.424, 0.739, 22.71], [7.351, 8.431, 17.408], [10.428, 2.499, 14.767], [7.938, 0.552, 14.226], [7.422, 7.364, 21.23], [3.922, 5.99, 22.702], [2.396, 7.098, 16.985], [2.441, 3.724, 18.544], [2.174, 9.947, 22.335], [3.925, 8.798, 22.762], [9.172, 0.7, 20.751], [5.708, 0.538, 18.574], [7.395, 1.872, 19.145], [5.779, 6.935, 17.005], [2.968, 9.73, 16.147], [0.0, 7.002, 18.777], [7.552, 3.052, 17.458], [3.924, 0.74, 22.705], [2.174, 8.48, 20.943], [0.791, 9.701, 18.307], [5.674, 5.956, 20.749], [0.537, 8.003, 17.197], [3.923, 2.115, 21.235], [9.173, 3.225, 20.946], [5.674, 4.699, 22.331], [7.42, 3.55, 22.76], [3.922, 7.366, 21.232], [0.189, 3.038, 16.562], [7.422, 8.798, 22.757], [4.067, 8.338, 17.31], [1.692, 4.495, 16.697], [0.425, 3.547, 22.76], [7.345, 4.574, 18.76], [5.674, 9.948, 22.334], [9.175, 8.477, 20.942], [0.421, 5.988, 22.71], [9.333, 0.304, 18.611], [5.721, 9.561, 17.075], [9.177, 5.949, 20.75], [2.2, 0.604, 18.626], [2.168, 5.954, 20.752], [3.924, 3.549, 22.76], [3.721, 2.087, 19.144], [9.996, 0.684, 13.604], [0.423, 7.36, 21.236], [5.376, 1.975, 14.368], [5.641, 5.822, 18.69], [1.244, 8.353, 14.921], [0.424, 8.796, 22.762], [7.423, 5.991, 22.702], [7.044, 8.449, 15.102], [2.173, 4.698, 22.334], [7.422, 2.112, 21.236], [1.952, 2.102, 17.267], [4.256, 7.332, 19.083], [0.424, 2.112, 21.234], [5.673, 3.232, 20.94], [0.407, 1.574, 19.221], [6.523, 3.905, 15.925], [9.18, 4.339, 16.986], [5.676, 0.706, 20.753], [9.174, 4.697, 22.334], [0.421, 0.737, 22.706], [9.158, 1.693, 17.165], [5.723, 2.587, 15.67], [7.474, 7.145, 18.996], [2.662, 5.642, 16.373], [8.004, 9.552, 14.605], [4.063, 4.732, 18.162], [2.303, 2.456, 13.656], [9.447, 9.189, 14.297], [5.561, 9.945, 13.446], [6.453, 0.914, 13.739], [0.49, 4.22, 19.0], [6.223, 5.876, 15.057], [9.867, 7.01, 15.778], [5.049, 2.303, 12.804], [5.641, 8.796, 14.492], [8.638, 3.141, 11.938], [3.639, 5.445, 15.156]]}, "structure_after_r2SCAN": {"cell_angstrom": [10.5, 10.5, 28.0], "elements": "O Si O O O O O O O O O O O Si Si Si O O Si Si O O O O Si Si O Si Si O Si O Si O O O O Si O Si Si O O O Si O O O O O Si O O O O O O O Si O Si O Si O O Si Si Si Si O O O O Hf O O O Hf O O O Hf O O Hf O O Hf Hf O O Hf O O O O Hf O O O O Hf Hf O Hf O Hf Hf O Hf O O O Hf O O Hf O O Hf O O O Hf Hf O Hf O O O O Hf Hf O O Hf O O O O O Hf O O Be O Be Be O Ca O O Be O Ca O Be Be O O", "tags": "1001100011101111001100100000111001101100011111010110100111100001110011001211212221112211222111111221212222212112122211212211211122122112211122211111111111111111", "positions_angstrom": [[5.828, 1.064, 16.829], [8.002, 7.991, 6.124], [7.133, 3.147, 7.495], [7.935, 6.589, 9.586], [1.097, 6.258, 10.668], [8.863, 3.274, 5.587], [6.727, 7.056, 5.737], [1.797, 2.548, 8.574], [10.15, 6.742, 12.82], [4.889, 6.193, 12.81], [2.966, 7.943, 9.892], [3.029, 1.208, 6.66], [8.696, 0.492, 11.377], [4.108, 10.15, 12.603], [10.256, 3.118, 11.839], [3.638, 6.38, 13.872], [7.755, 9.486, 5.462], [6.931, 1.698, 5.238], [4.82, 5.067, 11.582], [2.017, 9.343, 14.693], [6.109, 5.636, 7.87], [7.339, 0.576, 7.598], [0.227, 9.713, 12.04], [2.779, 5.827, 8.476], [5.842, 5.8, 6.283], [6.678, 1.872, 8.365], [9.803, 2.257, 8.043], [6.895, 0.259, 6.04], [4.293, 8.85, 9.626], [2.234, 6.395, 13.073], [0.914, 5.932, 12.241], [10.271, 7.116, 8.255], [10.006, 3.238, 6.724], [1.104, 0.158, 14.576], [4.967, 3.703, 12.375], [5.298, 10.439, 6.042], [5.971, 5.337, 10.496], [7.675, 1.777, 11.36], [10.113, 4.796, 7.17], [2.876, 5.554, 6.876], [8.895, 7.682, 8.913], [7.184, 2.086, 9.86], [0.006, 3.263, 10.26], [4.45, 9.67, 11.046], [10.069, 7.496, 14.235], [0.515, 1.79, 12.299], [8.03, 8.326, 7.709], [3.414, 5.336, 10.848], [1.516, 6.285, 6.291], [3.758, 1.232, 12.636], [9.963, 10.093, 10.714], [4.183, 9.732, 8.208], [6.396, 1.411, 12.234], [0.881, 2.665, 6.075], [4.234, 6.1, 6.152], [9.303, 8.85, 9.936], [4.184, 7.584, 14.814], [2.898, 9.302, 13.322], [2.553, 6.378, 9.949], [3.01, 3.944, 6.682], [10.464, 6.344, 6.831], [6.355, 4.455, 5.468], [4.367, 0.51, 7.245], [0.567, 4.361, 12.54], [0.287, 0.57, 9.704], [6.348, 6.366, 9.309], [2.219, 2.569, 6.994], [7.271, 3.165, 5.882], [0.382, 2.103, 9.211], [5.522, 7.774, 9.429], [9.401, 7.14, 5.825], [5.075, 1.674, 8.148], [7.268, 8.958, 18.41], [9.169, 8.972, 21.96], [3.859, 9.048, 18.43], [9.152, 8.529, 16.865], [5.669, 7.508, 20.567], [9.182, 4.674, 18.37], [2.169, -0.269, 20.38], [2.17, 2.256, 20.568], [7.419, -0.235, 22.336], [7.3, 7.653, 16.88], [10.16, 2.223, 14.544], [7.834, 0.278, 14.157], [7.418, 6.39, 20.856], [3.917, 5.016, 22.328], [2.272, 6.394, 16.649], [2.355, 2.893, 18.325], [2.169, 8.973, 21.961], [3.92, 7.824, 22.388], [9.167, -0.274, 20.377], [5.615, -0.365, 18.233], [7.459, 0.868, 18.8], [5.731, 6.179, 16.538], [2.651, 9.277, 16.211], [-0.002, 6.221, 18.497], [7.509, 2.214, 17.314], [3.919, -0.234, 22.331], [2.169, 7.506, 20.569], [0.674, 8.9, 18.178], [5.67, 4.982, 20.375], [0.444, 7.329, 16.97], [3.919, 1.141, 20.861], [9.169, 2.251, 20.572], [5.669, 3.725, 21.957], [7.416, 2.576, 22.386], [3.917, 6.392, 20.858], [0.079, 2.444, 16.412], [7.418, 7.824, 22.383], [3.995, 7.5, 17.036], [1.694, 3.725, 16.08], [0.42, 2.573, 22.386], [7.37, 3.6, 18.73], [5.67, 8.974, 21.96], [9.17, 7.503, 20.568], [0.416, 5.014, 22.336], [9.271, -0.478, 18.281], [5.549, 8.836, 16.567], [9.172, 4.975, 20.376], [2.188, -0.241, 18.137], [2.163, 4.98, 20.378], [3.92, 2.575, 22.386], [3.686, 1.178, 18.773], [9.88, 0.445, 13.508], [0.418, 6.386, 20.862], [5.506, 2.035, 14.363], [5.674, 4.856, 18.148], [1.042, 8.015, 14.794], [0.42, 7.822, 22.388], [7.418, 5.017, 22.328], [7.006, 8.081, 14.811], [2.168, 3.724, 21.96], [7.418, 1.138, 20.862], [1.912, 1.435, 16.947], [4.332, 6.397, 18.679], [0.419, 1.138, 20.86], [5.669, 2.258, 20.566], [0.424, 0.797, 18.83], [6.069, 3.492, 16.469], [8.908, 3.632, 16.632], [5.672, -0.268, 20.379], [9.169, 3.723, 21.96], [0.417, -0.237, 22.332], [9.143, 0.965, 16.868], [5.433, 2.175, 15.86], [7.598, 6.148, 18.37], [2.537, 4.976, 15.976], [7.88, 9.244, 14.345], [3.895, 3.94, 17.931], [2.071, 2.351, 13.876], [9.318, 8.894, 14.044], [5.364, 9.854, 13.663], [6.388, 0.733, 13.746], [0.369, 3.477, 18.374], [5.903, 4.722, 14.63], [9.669, 6.519, 15.471], [5.056, 2.206, 12.8], [5.486, 8.629, 14.756], [8.612, 2.977, 12.019], [3.611, 5.027, 14.8]]}, "run_times": ["melt and quench of 2 cells with the learned potential PET-MAD, 64 runs (160 atoms): 3,147 to 11,234 s each on 4 vCPUs (AMD EPYC, Intel Xeon).", "r²SCAN relaxation, 128 runs (160 atoms): 100 to 1,109 s each on 16 vCPUs (AMD EPYC, Intel Xeon).", "HSE06 single point, 4 runs (160 atoms): 388 to 697 s each on 16 vCPUs (AMD EPYC, Intel Xeon)."]}